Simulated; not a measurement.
{"subject": "A step of wet etching: the Si–Si bond of SiH₂(OH)–Si(SiH₃)₂GeH₃, attacked in water by H₂O₂, as an oxidant, with 3 further water molecules", "context": "The cluster is a free molecule that stands for one site of SiGe, with no lattice to hold it. The etchant is met in peroxide baths. Clusters and etchants are crossed systematically, so this needn't be a workable etch, and one step's rate isn't a film's etch rate.", "cluster_smiles": "O[SiH2:1][Si:2]([SiH3])([SiH3])[GeH3]", "etchant_smiles": "[OH:3][OH:4]", "numbered_atoms": "1 is the centre, 2 leaves it, and 3 or an atom like it attacks, and parts from 4. Protons on N, O, S and halogens are free to move, so the names are of the starting forms.", "total_charge": 0, "method": {"search": "A learned potential (OrbMol-v2), with a correction for the solvent that we fitted to DFT, searched at random for the complexes, intermediates and saddles, with protons passing directly or by way of the other molecules. It kept only paths on which the named etchant breaks the named bond, though a water may bind the centre too, and which leave the cluster's other bonds whole. So an attack by another of the molecules, on another bond or on a capping group may be faster. Most of that search ran on a quicker network that we taught to copy the potential, which then refined the lowest. All structures are closed shells, so no path by way of radicals, or of the solid's own electrons and holes, was searched.", "structures_and_vibrations": "B3LYP-D4 in PySCF, in a C-PCM continuum of water with SMD's radii (but at least 2 Å for metals), then converged the lowest candidates, followed each saddle downhill to both its ends by relaxations in short steps, and gave the vibrations, by differences of its forces. Its basis is def2-SVP on H to F, and def2-TZVP on heavier atoms without the main groups' f functions, with diffuse functions on N, chalcogens and halogens. Every structure, vibration and energy here is from DFT or beyond. ", "energies": "Final energies are single points by PySCF, in the def2-TZVPD basis with density fitting, in SMD's continuum of water at 25 °C, with SMD18's radii for Br and I and at least 2 Å for each metal. Elements past Kr have def2's scalar-relativistic core potentials, and there is no other relativity, no spin–orbit coupling and no counterpoise correction. The second continuum is C-PCM, with 1.2 times the van der Waals radii (1.32 Å for H, and at least 2.4 Å for metals) and no surface tensions. The values in a vacuum are on the same structures. There most ions with two or more negative charges don't bind their last electrons, which only the basis holds in. CCSD(T) is a composite estimate of its basis limit in a vacuum, with ωB97M-V's solvation energy added: Hartree–Fock in quadruple zeta, MP2's correlation extrapolated from triple and quadruple zeta (both by PySCF), and Psi4's DLPNO-CCSD(T) less its local MP2 in triple zeta, with its normal cut-offs, but for a tight one on pairs and looser ones on triples. The bases are jun-cc-pV(n+d)Z for H, B to F and Al to Cl, cc-pwCVnZ for the d block, and aug-cc-pwCVnZ less its highest diffuse shell for the heavier p block, with core potentials from Cu on. The d block's outer cores and the heavier p block's d shells are correlated, and other cores are frozen. On 14 small reactions of ours, the local approximation was 0.014 eV (0.6% of their mean size) from canonical CCSD(T) on average, and at most 0.04 eV (3%), and bound every complex a little too weakly.", "charges_and_bond_orders": "Charges, Wiberg's bond orders (both in intrinsic atomic orbitals) and frontier levels are ωB97M-V's in SMD. Atoms are numbered by their lines in that point's own structure, and angles are in degrees.", "free_energies": "A free energy adds to each method's energy the zero-point and thermal terms of a rigid rotor and harmonic oscillator, with Grimme's free-rotor entropy for soft modes, at 1 mol/L. Each state is the lowest arrangement that was found for it, with no symmetry number or entropy of conformers, so values are for one bond. Changes of conformer and of hydrogen bonds, the moves of protons away from an intermediate's centre or within the reactants' and products' complexes, and a metal's uptake of water are all taken to be fast.", "barriers_and_rates": "The barrier is the largest rise in free energy along the path, from the separate reactants, their complex, or any intermediate that is reached before that rise's top. B3LYP-D4, with estimated thermal terms, judges which minima off the path are so reached. But where such a minimum seemed deep enough to raise the barrier, and its way in lay within about 30 kJ/mol of that top, ωB97M-V at 25 °C settles it for all methods. Every method's barrier is along the path that is lowest by ωB97M-V, which needn't be its own lowest. Rates are Eyring's, with no tunnelling or recrossing. The continuum is that of pure water at 25 °C at every temperature, which is a rough stand-in for a hot or concentrated bath, and its own entropy is counted in the energy. Bringing molecules together costs a gas's entropy here, so a barrier from the separate reactants probably grows too fast with temperature, by roughly 15 kJ/mol in 100 K, and these rates give no reliable activation energy."}, "known_errors": "These calculations missed their check against measurements, in every method. On 31 measured rates of molecules in water, ωB97M-V's barriers are 13 kJ/mol (17%) off on average, which is over a hundredfold in rate. It orders 49 of 53 clearly different pairs of molecules' rates rightly, but its differences are about as far off as the measured ones are large. Against 19 etch rates of Si, Ge and their compounds, each taken as one site's barrier, it's 27 kJ/mol (30%) off, and orders only 16 of 21 clear pairs rightly, so it doesn't predict selectivities. Its 22 activation energies are 30 kJ/mol (51%) too low on average. No molecule tested an oxidation, fluoride's attack on Si, or any bond of Si or Ge but Si–O, and nothing tested HfO₂, ZrO₂, a low-k film or any III–V compound but AlN. For Si–Si and Si–H bonds, ωB97M-V's barriers are 4 kJ/mol (5%) off on average against five etch rates of silicon, in baths with no oxidant. In our oxidations by peroxides, ωB97M-V is on average 14 kJ/mol (about 12% of the barrier) above CCSD(T) at 100 highest saddles whose O–O is over 1.7 Å, by up to 49, but on average level with it at 292 shorter ones. So a barrier with a long O–O is probably too high, and its choice between two mechanisms with unlike O–O lengths is unreliable. The products' complex is the lowest oxidised form that was found, which may lie further steps beyond the last saddle. In our own tests, three new searches in place of the one, with an earlier and less thorough way of following them up, moved 102 barriers by 4 kJ/mol (6%) on average, 13 of them by over 10, and by at most 26. Converging and vibrating the structures again in a triple-zeta basis on every atom moved 21 smaller cases' barriers by 1.2 kJ/mol (1.4%) on average, and by at most 4. The forces leave out the grid's response. Adding it, on a finer grid, moved 34 structures' free energies by 0.3 kJ/mol on average (0.4% of a typical barrier), and by at most 3.", "separate_reactants": {"about": "The zero of every level is the cluster alone at 1 mol/L, and the etchant together with its waters at 1 mol/L, each in the continuum.", "cluster": {"centre": "Si2", "centre's_charge": 0.91, "centre's_neighbours": [{"atoms": "Si2–Si3", "group": "Si(Ge)(Si)(Si), which leaves", "length_ang": 2.344, "bond_order": 0.94, "charge": -0.2}, {"atoms": "Si2–O1", "group": "OH", "length_ang": 1.67, "bond_order": 0.75, "charge": -0.91, "hydrogen_bonds_accepted": 0, "angle_from_the_leaving_atom": 111}, {"atoms": "Si2–H8", "group": "H", "length_ang": 1.489, "bond_order": 0.9, "charge": -0.17, "angle_from_the_leaving_atom": 110}, {"atoms": "Si2–H9", "group": "H", "length_ang": 1.483, "bond_order": 0.93, "charge": -0.15, "angle_from_the_leaving_atom": 112}], "highest_filled_eV": -9.408, "lowest_empty_eV": 0.672}, "etchant_with_its_waters": {"molecules": "H₂O₂ + 3 H₂O", "highest_filled_eV": -10.452}}, "mechanism": "oxidation in several steps", "lowest_path_found": [{"point": "the reactants' complex", "molecules": "GeSi₄H₁₂O + H₂O₂ + 3 H₂O", "free_energy_at_25_C_kJ_per_mol": {"ωB97M-V": 21.8, "PBE0-D3(BJ)": 16.3, "r²SCAN-D4": 16.0, "LC-ωPBE-D3(BJ)": 23.0, "ωB97M-V in C-PCM": 28.2}, "energy_without_thermal_terms_by_ωB97M-V_kJ_per_mol": -41.0, "centre": "Si2", "centre's_charge": 0.9, "centre's_neighbours": [{"atoms": "Si2–Si3", "group": "Si(Ge)(Si)(Si), which leaves", "length_ang": 2.347, "bond_order": 0.94, "charge": -0.2}, {"atoms": "Si2–O1", "group": "OH", "length_ang": 1.663, "bond_order": 0.75, "charge": -0.89, "hydrogen_bonds_accepted": 1, "angle_from_the_leaving_atom": 112}, {"atoms": "Si2–H13", "group": "H", "length_ang": 1.484, "bond_order": 0.93, "charge": -0.15, "angle_from_the_leaving_atom": 110}, {"atoms": "Si2–H14", "group": "H", "length_ang": 1.489, "bond_order": 0.91, "charge": -0.17, "angle_from_the_leaving_atom": 110}], "imaginary_modes_counted_as_real_per_cm": ["21i"]}, {"point": "saddle 1", "what": "Between the two ends of its descents, Si2–O7 forms and H24 moves from O7 to O10.", "unstable_mode_per_cm": "388i", "that_mode_mostly_changes": ["O7–H24", "O10–H24"], "free_energy_at_25_C_kJ_per_mol": {"ωB97M-V": 68.1, "PBE0-D3(BJ)": 64.5, "r²SCAN-D4": 53.4, "LC-ωPBE-D3(BJ)": 70.3, "ωB97M-V in C-PCM": 73.4}, "energy_without_thermal_terms_by_ωB97M-V_kJ_per_mol": 9.5, "note": "By ωB97M-V, with the thermal terms, it lies under a neighbouring minimum, and so is no barrier from that side.", "centre": "Si2", "centre's_charge": 0.92, "centre's_neighbours": [{"atoms": "Si2–Si3", "group": "Si(Ge)(Si)(Si), which leaves", "length_ang": 2.363, "bond_order": 0.89, "charge": -0.19}, {"atoms": "Si2–O1", "group": "OH", "length_ang": 1.717, "bond_order": 0.66, "charge": -0.86, "hydrogen_bonds_accepted": 1, "angle_from_the_leaving_atom": 125}, {"atoms": "Si2–O7", "group": "O(O)", "length_ang": 1.993, "bond_order": 0.33, "charge": -0.47, "hydrogen_bonds_accepted": 1, "angle_from_the_leaving_atom": 86}, {"atoms": "Si2–H13", "group": "H", "length_ang": 1.489, "bond_order": 0.88, "charge": -0.19, "angle_from_the_leaving_atom": 116}, {"atoms": "Si2–H14", "group": "H", "length_ang": 1.535, "bond_order": 0.8, "charge": -0.26, "angle_from_the_leaving_atom": 93}], "other_changing_bonds": [{"atoms": "O7–H24", "length_ang": 1.295, "bond_order": 0.35}, {"atoms": "O10–H24", "length_ang": 1.14, "bond_order": 0.49}]}, {"point": "intermediate 1", "what": "an adduct", "molecules": "GeSi₄H₁₃O₃⁻ + H₃O⁺ + 2 H₂O", "free_energy_at_25_C_kJ_per_mol": {"ωB97M-V": 76.7, "PBE0-D3(BJ)": 72.5, "r²SCAN-D4": 61.1, "LC-ωPBE-D3(BJ)": 80.7, "ωB97M-V in C-PCM": 86.1}, "energy_without_thermal_terms_by_ωB97M-V_kJ_per_mol": 8.8, "centre": "Si2", "centre's_charge": 0.94, "centre's_neighbours": [{"atoms": "Si2–Si3", "group": "Si(Ge)(Si)(Si), which leaves", "length_ang": 2.374, "bond_order": 0.87, "charge": -0.19}, {"atoms": "Si2–O1", "group": "OH", "length_ang": 1.726, "bond_order": 0.64, "charge": -0.87, "hydrogen_bonds_accepted": 1, "angle_from_the_leaving_atom": 127}, {"atoms": "Si2–O7", "group": "O(O)", "length_ang": 1.905, "bond_order": 0.39, "charge": -0.51, "hydrogen_bonds_accepted": 1, "angle_from_the_leaving_atom": 85}, {"atoms": "Si2–H13", "group": "H", "length_ang": 1.493, "bond_order": 0.88, "charge": -0.2, "angle_from_the_leaving_atom": 116}, {"atoms": "Si2–H14", "group": "H", "length_ang": 1.541, "bond_order": 0.78, "charge": -0.27, "angle_from_the_leaving_atom": 92}]}, {"point": "saddle 2", "what": "Between the two ends of its descents, H26 moves from O9 to O1.", "unstable_mode_per_cm": "519i", "that_mode_mostly_changes": ["O1–H26", "O9–H26"], "free_energy_at_25_C_kJ_per_mol": {"ωB97M-V": 76.6, "PBE0-D3(BJ)": 69.4, "r²SCAN-D4": 55.9, "LC-ωPBE-D3(BJ)": 81.6, "ωB97M-V in C-PCM": 80.2}, "energy_without_thermal_terms_by_ωB97M-V_kJ_per_mol": 17.1, "note": "By ωB97M-V, with the thermal terms, it lies under a neighbouring minimum, and so is no barrier from that side.", "centre": "Si2", "centre's_charge": 0.95, "centre's_neighbours": [{"atoms": "Si2–Si3", "group": "Si(Ge)(Si)(Si), which leaves", "length_ang": 2.393, "bond_order": 0.83, "charge": -0.2}, {"atoms": "Si2–O1", "group": "OH", "length_ang": 1.78, "bond_order": 0.55, "charge": -0.76, "hydrogen_bonds_accepted": 1, "angle_from_the_leaving_atom": 135}, {"atoms": "Si2–O7", "group": "O(O)", "length_ang": 1.825, "bond_order": 0.48, "charge": -0.55, "hydrogen_bonds_accepted": 1, "angle_from_the_leaving_atom": 84}, {"atoms": "Si2–H13", "group": "H", "length_ang": 1.489, "bond_order": 0.9, "charge": -0.19, "angle_from_the_leaving_atom": 115}, {"atoms": "Si2–H14", "group": "H", "length_ang": 1.529, "bond_order": 0.78, "charge": -0.26, "angle_from_the_leaving_atom": 89}], "other_changing_bonds": [{"atoms": "O1–H26", "length_ang": 1.211, "bond_order": 0.41}, {"atoms": "O9–H26", "length_ang": 1.203, "bond_order": 0.42}]}, {"point": "intermediate 2", "what": "an adduct", "molecules": "GeSi₄H₁₄O₃ + 3 H₂O", "free_energy_at_25_C_kJ_per_mol": {"ωB97M-V": 43.5, "PBE0-D3(BJ)": 49.7, "r²SCAN-D4": 46.0, "LC-ωPBE-D3(BJ)": 47.3, "ωB97M-V in C-PCM": 43.4}, "energy_without_thermal_terms_by_ωB97M-V_kJ_per_mol": -19.8, "centre": "Si2", "centre's_charge": 0.85, "centre's_neighbours": [{"atoms": "Si2–Si3", "group": "Si(Ge)(Si)(Si), which leaves", "length_ang": 2.359, "bond_order": 0.94, "charge": -0.18}, {"atoms": "Si2–O1", "group": "OH₂", "length_ang": 2.299, "bond_order": 0.21, "charge": -0.74, "hydrogen_bonds_accepted": 0, "angle_from_the_leaving_atom": 90}, {"atoms": "Si2–O7", "group": "O(O)", "length_ang": 1.762, "bond_order": 0.57, "charge": -0.53, "hydrogen_bonds_accepted": 1, "angle_from_the_leaving_atom": 102}, {"atoms": "Si2–H13", "group": "H", "length_ang": 1.475, "bond_order": 0.91, "charge": -0.15, "angle_from_the_leaving_atom": 122}, {"atoms": "Si2–H14", "group": "H", "length_ang": 1.479, "bond_order": 0.92, "charge": -0.15, "angle_from_the_leaving_atom": 114}]}, {"point": "saddle 3", "what": "Between the two ends of its descents, Si3–O7 forms, Si2–Si3 breaks, O7–O8 breaks and H12 moves from O1 to O8.", "unstable_mode_per_cm": "459i", "that_mode_mostly_changes": ["O7–O8", "Si3–O7"], "free_energy_at_25_C_kJ_per_mol": {"ωB97M-V": 85.6, "PBE0-D3(BJ)": 70.2, "r²SCAN-D4": 38.5, "LC-ωPBE-D3(BJ)": 107.7, "ωB97M-V in C-PCM": 85.9}, "energy_without_thermal_terms_by_ωB97M-V_kJ_per_mol": 25.9, "centre": "Si2", "centre's_charge": 1.03, "centre's_neighbours": [{"atoms": "Si2–Si3", "group": "Si(Ge)(Si)(Si), which leaves", "length_ang": 2.478, "bond_order": 0.66, "charge": -0.14}, {"atoms": "Si2–O1", "group": "OH₂", "length_ang": 1.88, "bond_order": 0.42, "charge": -0.73, "hydrogen_bonds_accepted": 0, "angle_from_the_leaving_atom": 161}, {"atoms": "Si2–O7", "group": "O(O)", "length_ang": 1.7, "bond_order": 0.68, "charge": -0.59, "hydrogen_bonds_accepted": 0, "angle_from_the_leaving_atom": 72}, {"atoms": "Si2–H13", "group": "H", "length_ang": 1.482, "bond_order": 0.88, "charge": -0.19, "angle_from_the_leaving_atom": 100}, {"atoms": "Si2–H14", "group": "H", "length_ang": 1.488, "bond_order": 0.86, "charge": -0.2, "angle_from_the_leaving_atom": 94}], "other_changing_bonds": [{"atoms": "Si3–O7", "length_ang": 2.548, "bond_order": 0.15}, {"atoms": "O7–O8", "length_ang": 1.646, "bond_order": 0.79}]}, {"point": "the products' complex", "molecules": "GeSi₄H₁₂O₂ + 4 H₂O", "free_energy_at_25_C_kJ_per_mol": {"ωB97M-V": -480.2, "PBE0-D3(BJ)": -457.4, "r²SCAN-D4": -471.7, "LC-ωPBE-D3(BJ)": -468.1, "ωB97M-V in C-PCM": -479.6}, "energy_without_thermal_terms_by_ωB97M-V_kJ_per_mol": -548.1, "centre": "Si2", "centre's_charge": 1.36, "centre's_neighbours": [{"atoms": "Si2–Si3", "group": "Si(Ge)(O)(Si)(Si), which leaves", "length_ang": 3.103, "bond_order": 0, "charge": 0.51}, {"atoms": "Si2–O1", "group": "OH", "length_ang": 1.636, "bond_order": 0.8, "charge": -0.93, "hydrogen_bonds_accepted": 0}, {"atoms": "Si2–O7", "group": "O(Si)", "length_ang": 1.656, "bond_order": 0.7, "charge": -0.99, "hydrogen_bonds_accepted": 1}, {"atoms": "Si2–H13", "group": "H", "length_ang": 1.478, "bond_order": 0.88, "charge": -0.2}, {"atoms": "Si2–H14", "group": "H", "length_ang": 1.477, "bond_order": 0.88, "charge": -0.19}]}], "barrier": {"at_25_C_kJ_per_mol": {"ωB97M-V": 85.6, "PBE0-D3(BJ)": 72.5, "r²SCAN-D4": 61.1, "LC-ωPBE-D3(BJ)": 107.7, "ωB97M-V in C-PCM": 86.1}, "range_over_the_methods_kJ_per_mol": 46.6, "that_range_as_percent_of_ωB97M-V's_barrier": 54, "by_ωB97M-V_it_runs": "from the separate reactants to saddle 3", "its_parts_by_ωB97M-V_kJ_per_mol": {"energy_in_a_vacuum": -21.8, "the_continuum": 47.7, "zero_point_energy": 2.9, "thermal_enthalpy": -1.9, "minus_T_times_entropy": 58.7}, "the_same_rise_by_the_structures'_B3LYP-D4_kJ_per_mol": 77.3}, "rates": [{"celsius": 25, "barrier_by_ωB97M-V_kJ_per_mol": 85.6, "log10_of_the_rate_per_second_with_1_mol_per_L_of_etchant": {"ωB97M-V": -2.2, "PBE0-D3(BJ)": 0.1, "r²SCAN-D4": 2.1, "LC-ωPBE-D3(BJ)": -6.1, "ωB97M-V in C-PCM": -2.3}, "log10_of_the_dilute_rate_constant_from_the_separate_reactants_by_ωB97M-V_L_per_mol_s": -2.2}, {"celsius": 80, "barrier_by_ωB97M-V_kJ_per_mol": 96.8, "log10_of_the_rate_per_second_with_1_mol_per_L_of_etchant": {"ωB97M-V": -1.4, "PBE0-D3(BJ)": 0.4, "r²SCAN-D4": 2.1, "LC-ωPBE-D3(BJ)": -4.7, "ωB97M-V in C-PCM": -1.6}}], "net_reaction": {"about": "That bond's reaction with the neutral reagent, between separate molecules in the continuum with no explicit water, each at 1 mol/L but for water, which is pure. The path's own products may differ from these, as by taking up water. Against eight measured equilibria, ωB97M-V's net reactions are 28 kJ/mol (109%) too favourable for the four in which HF replaces a borate's OH, and 6 (47%) off on average for the rest.", "smiles": "OO + O[SiH2][Si]([SiH3])([SiH3])[GeH3] >> O + O[SiH2]O[Si]([SiH3])([SiH3])[GeH3]", "free_energy_at_25_C_kJ_per_mol": {"ωB97M-V": -498.9, "PBE0-D3(BJ)": -471.5, "r²SCAN-D4": -486.1, "LC-ωPBE-D3(BJ)": -487.0, "CCSD(T)": -506.7, "ωB97M-V in C-PCM": -501.4}, "energy_without_thermal_terms_by_ωB97M-V_kJ_per_mol": -515.3}, "other_saddles_or_held_points": {"about": "These are the structures' own B3LYP-D4 energies, with no thermal terms, above the reactants' complex. None is on the paths above.", "list": [{"between": ["the reactants' complex", "intermediate 2"], "is_a_saddle": true, "energy_kJ_per_mol": 81.2, "changing_bonds_ang": ["O–H 1.53", "Si–O 1.93", "O–H 1.53", "O–H 1.03", "O–H 1.18", "O–H 1.03", "O–H 1.24"]}, {"between": ["the reactants' complex", "the products' complex"], "is_a_saddle": true, "energy_kJ_per_mol": 87.9, "changing_bonds_ang": ["Si–Si 2.47", "Si–O 2.59", "O–O 1.63", "O–H 1.46", "O–H 1.42", "O–H 1.07", "O–H 1.05"]}]}, "starts_in_the_search": 8225, "series": ["SiH₂(OH) bound to a larger piece of Si or SiGe, in which what changes is the group that leaves", "SiH₂(OH)–Si(SiH₃)₂GeH₃ with each etchant"], "structures_ang": {"the separate cluster": ["O -2.854 1.189 0.483", "Si -1.349 1.243 1.203", "Si 0.197 -0.092 0.053", "Si 2.284 0.007 1.115", "Si -0.576 -2.304 0.003", "Ge 0.383 0.737 -2.188", "H -2.910 1.343 -0.472", "H -0.854 2.646 1.270", "H -1.579 0.760 2.586", "H 2.190 -0.510 2.506", "H 3.279 -0.813 0.375", "H 2.776 1.410 1.167", "H -0.735 -2.834 1.384", "H -1.895 -2.376 -0.681", "H 0.379 -3.178 -0.728", "H 0.955 2.170 -2.187", "H 1.315 -0.161 -3.027", "H -1.004 0.766 -2.863"], "the reactants' complex": ["O -0.493 1.794 0.996", "Si -1.916 1.185 0.386", "Si -1.605 -0.851 -0.738", "Si -3.714 -1.790 -1.157", "Si -0.530 -0.538 -2.798", "Ge -0.369 -2.355 0.657", "O 3.240 2.386 1.697", "O 3.306 0.966 1.942", "O 0.902 0.577 3.028", "O 1.649 2.174 -0.542", "O 2.969 -0.184 -0.585", "H 0.262 1.962 0.366", "H -2.795 0.986 1.566", "H -2.559 2.175 -0.521", "H -3.574 -3.077 -1.890", "H -4.433 -2.054 0.118", "H -4.546 -0.874 -1.982", "H -0.402 -1.837 -3.511", "H 0.827 0.038 -2.626", "H -1.327 0.385 -3.651", "H 1.045 -1.814 0.949", "H -1.094 -2.541 2.006", "H -0.229 -3.737 -0.016", "H 2.705 2.441 0.864", "H 2.432 0.780 2.399", "H 0.337 0.989 2.331", "H 0.686 -0.368 2.997", "H 1.645 2.725 -1.339", "H 2.050 1.303 -0.793", "H 2.359 -0.932 -0.494", "H 3.172 0.086 0.341"], "saddle 1": ["O 0.255 -2.737 -0.465", "Si -1.009 -1.639 -0.844", "Si -0.769 0.706 -1.011", "Si -1.769 2.017 0.653", "Si -1.846 1.268 -3.019", "Ge 1.527 1.290 -1.350", "O -1.019 -1.347 1.127", "O -1.172 -2.599 1.855", "O 2.550 -1.937 0.796", "O 0.942 -0.552 2.314", "O 1.592 2.010 2.518", "H 0.520 -3.277 -1.225", "H -2.400 -2.146 -0.685", "H -0.872 -1.852 -2.358", "H -1.289 1.697 2.021", "H -3.242 1.798 0.628", "H -1.530 3.467 0.413", "H -1.981 2.743 -3.171", "H -1.092 0.759 -4.197", "H -3.216 0.684 -3.072", "H 2.128 0.408 -2.467", "H 1.664 2.764 -1.794", "H 2.390 1.097 -0.088", "H 0.002 -0.834 1.736", "H -0.516 -3.167 1.400", "H 2.951 -2.702 1.238", "H 1.771 -2.297 0.303", "H 1.684 -1.017 1.813", "H 1.133 0.433 2.330", "H 0.900 2.535 2.952", "H 1.712 2.427 1.650"], "intermediate 1": ["O 0.238 -2.797 -0.368", "Si -1.023 -1.696 -0.787", "Si -0.868 0.664 -0.999", "Si -1.866 1.961 0.676", "Si -1.942 1.227 -3.004", "Ge 1.418 1.333 -1.299", "O -1.104 -1.344 1.084", "O -1.271 -2.562 1.879", "O 2.440 -2.084 1.046", "O 0.895 -0.523 2.353", "O 1.670 1.971 2.393", "H 0.527 -3.336 -1.119", "H -2.409 -2.249 -0.742", "H -0.780 -1.900 -2.295", "H -1.213 1.788 1.999", "H -3.298 1.580 0.827", "H -1.825 3.413 0.344", "H -1.908 2.696 -3.247", "H -1.289 0.566 -4.167", "H -3.373 0.812 -2.993", "H 2.402 0.376 -0.594", "H 1.797 1.366 -2.797", "H 1.670 2.750 -0.730", "H 0.025 -0.745 1.804", "H -0.585 -3.142 1.490", "H 3.034 -1.590 0.458", "H 1.691 -2.383 0.466", "H 1.620 -1.084 1.892", "H 1.150 0.454 2.291", "H 2.627 1.987 2.555", "H 1.549 2.492 1.582"], "saddle 2": ["O -2.501 -0.808 -0.399", "Si -1.326 -0.763 0.938", "Si 1.010 -0.283 1.128", "Si 2.044 -0.801 -0.912", "Si 1.822 -1.869 2.654", "Ge 1.811 1.856 1.842", "O -1.504 1.054 0.966", "O -2.895 1.534 0.824", "O -1.736 -1.447 -2.597", "O -0.558 2.350 -1.260", "O -0.590 0.717 -3.413", "H -3.041 0.003 -0.464", "H -2.034 -1.014 2.224", "H -0.967 -2.199 0.553", "H 2.026 0.358 -1.845", "H 3.467 -1.199 -0.728", "H 1.347 -1.933 -1.585", "H 1.357 -3.242 2.312", "H 3.311 -1.892 2.676", "H 1.359 -1.570 4.037", "H 1.058 2.339 3.103", "H 3.318 1.829 2.190", "H 1.620 2.931 0.748", "H -0.860 1.883 -0.442", "H -3.212 1.535 1.746", "H -2.128 -1.153 -1.498", "H -1.243 -0.625 -2.953", "H 0.330 2.671 -1.040", "H -1.072 -2.152 -2.507", "H -0.540 1.318 -2.620", "H 0.330 0.572 -3.681"], "intermediate 2": ["O 1.839 -1.095 -1.827", "Si -0.160 0.034 -1.702", "Si -0.553 -0.925 0.416", "Si 1.307 -1.577 1.688", "Si -1.815 0.438 1.851", "Ge -1.815 -2.928 0.032", "O -1.484 1.189 -1.839", "O -2.766 0.526 -1.697", "O 3.347 0.634 -0.433", "O 1.621 2.385 0.825", "O -0.762 3.336 -0.248", "H 1.925 -2.021 -1.552", "H 0.832 1.107 -1.904", "H -0.468 -0.869 -2.831", "H 2.058 -0.409 2.216", "H 0.818 -2.365 2.852", "H 2.246 -2.434 0.918", "H -0.991 1.556 2.382", "H -2.265 -0.377 3.013", "H -3.019 1.011 1.199", "H -1.066 -3.860 -0.946", "H -3.197 -2.613 -0.579", "H -2.039 -3.704 1.349", "H 1.348 2.016 1.678", "H -3.087 0.506 -2.616", "H 2.491 -0.569 -1.289", "H 3.917 0.299 0.275", "H -0.615 4.098 -0.828", "H 2.717 1.254 0.015", "H 0.784 2.711 0.414", "H -1.150 2.644 -0.831"], "saddle 3": ["O 2.389 -1.020 -1.252", "Si 0.549 -1.163 -0.894", "Si -1.651 -0.933 0.222", "Si -2.106 -2.335 2.034", "Si -3.234 -1.392 -1.453", "Ge -1.977 1.337 0.894", "O 0.838 -0.944 0.767", "O 2.411 -0.876 1.245", "O 1.476 2.705 -0.768", "O 2.015 1.802 1.809", "O 3.028 1.197 -2.386", "H 2.809 -0.957 -0.338", "H 0.436 -2.546 -1.414", "H 0.244 -0.128 -1.917", "H -3.546 -2.337 2.419", "H -1.324 -1.923 3.232", "H -1.732 -3.742 1.715", "H -3.162 -2.816 -1.885", "H -4.629 -1.135 -0.995", "H -2.996 -0.548 -2.657", "H -1.088 1.689 2.110", "H -1.590 2.304 -0.250", "H -3.437 1.662 1.285", "H 2.656 2.327 2.314", "H 2.399 0.075 1.518", "H 0.534 2.510 -0.894", "H 1.669 2.410 0.152", "H 2.723 1.274 -3.304", "H 1.185 1.864 2.311", "H 2.449 1.812 -1.858", "H 2.663 -0.174 -1.763"], "the products' complex": ["O 1.465 0.391 -2.056", "Si 0.964 -1.103 -1.616", "Si -1.765 -0.523 -0.256", "Si -2.351 -0.447 2.019", "Si -3.170 -2.042 -1.373", "Ge -2.025 1.655 -1.231", "O -0.172 -1.035 -0.412", "O 3.854 -0.432 1.191", "O 2.972 1.682 -0.244", "O 1.255 -0.644 2.080", "O 0.969 2.072 1.628", "H 2.036 0.911 -1.428", "H 2.071 -1.914 -1.070", "H 0.355 -1.707 -2.818", "H -1.695 0.680 2.729", "H -2.005 -1.720 2.705", "H -3.825 -0.255 2.084", "H -3.037 -3.409 -0.802", "H -4.582 -1.599 -1.227", "H -2.838 -2.105 -2.821", "H -1.089 2.687 -0.566", "H -1.709 1.626 -2.741", "H -3.480 2.134 -1.046", "H 2.947 -0.619 1.544", "H 4.064 -1.190 0.625", "H 3.661 2.300 -0.530", "H 3.433 0.945 0.241", "H 1.097 0.329 2.010", "H 0.791 -0.998 1.300", "H 1.666 2.084 0.932", "H 0.142 2.246 1.151"]}, "run_times": ["search by a learned potential (OrbMol-v2) plus a model of solvation (31 atoms): 940 s on 32 vCPUs (Intel Xeon).", "convergence of saddles, with the descents to their ends, by B3LYP-D4 in C-PCM water, in PySCF, 6 runs (31 atoms): 488 to 2,453 s each on 16 vCPUs (AMD EPYC, Intel Xeon).", "relaxation of the lowest candidates by B3LYP-D4 in C-PCM water, in PySCF, 4 runs (31 atoms): 598 to 688 s each on 16 vCPUs (AMD EPYC, Intel Xeon).", "vibrations by B3LYP-D4 in C-PCM water, in PySCF, 7 runs (31 atoms): 719 to 1,043 s each on 32 vCPUs (AMD EPYC, Intel Xeon).", "def2-TZVPD single points in PySCF, in four functionals in SMD water, and in ωB97M-V also in C-PCM and a vacuum, 11 runs (31 atoms): 608 to 1,002 s each on 8 vCPUs (AMD EPYC, Intel Xeon).", "search by a learned potential (OrbMol-v2) plus a model of solvation, 3 runs (13 to 19 atoms): 30 to 183 s each on 16 vCPUs (AMD EPYC, Intel Xeon).", "relaxation of the lowest candidates by B3LYP-D4 in C-PCM water, in PySCF, 2 runs (18 to 19 atoms): 177 to 290 s each on 8 vCPUs (AMD EPYC).", "vibrations by B3LYP-D4 in C-PCM water, in PySCF, 2 runs (18 to 19 atoms): 247 to 288 s each on 16 vCPUs (AMD EPYC).", "relaxation of the lowest candidates by B3LYP-D4 in C-PCM water, in PySCF, 3 runs (3 to 13 atoms): 17 to 130 s each on 4 vCPUs (AMD EPYC).", "vibrations by B3LYP-D4 in C-PCM water, in PySCF, 3 runs (3 to 13 atoms): 7 to 184 s each on 4 vCPUs (AMD EPYC, Intel Xeon).", "search by a learned potential (OrbMol-v2) plus a model of solvation, 2 runs (3 to 4 atoms): 10 to 60 s each on 4 vCPUs (AMD EPYC).", "def2-TZVPD single points in PySCF, in four functionals in SMD water, and in ωB97M-V also in C-PCM and a vacuum, 5 runs (3 to 19 atoms): 18 to 390 s each on 4 vCPUs (AMD EPYC, Intel Xeon)."]}